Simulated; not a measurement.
{"formula": "Pd3PtB2", "space_group": "Pm", "property": "plasma frequency and Fermi velocity", "method": {"name": "r²SCAN", "program": "The DFT code and BoltzTraP2 26.3.1", "known_error": "In our tests on 28 metals, its plasma frequencies missed the measured ones by 13% in the median and were mostly too high, most of all in the magnets Fe and FeSn, at 1.7 and 2.6 times the measured."}, "notes": ["BoltzTraP2 interpolated the bands from 683 irreducible k-points. The sums over the Fermi surface are at 300 K, without spin–orbit coupling. The plasma frequency is Drude's, unscreened. All electrons are taken to have one mean free path λ, which isn't calculated. Correlations that make electrons heavier are left out."], "values": {"plasma_frequency_eV": 5.62, "rms_fermi_velocity_1e5_m_per_s": 7.64, "resistivity_times_mean_free_path_1e-16_ohm_m2": 12.6, "lowest_plasma_frequency_eV": 4.14, "highest_plasma_frequency_eV": 6.67, "resistivity_times_mean_free_path_along_best_axis_1e-16_ohm_m2": 8.3, "resistivity_times_mean_free_path_along_worst_axis_1e-16_ohm_m2": 22.4}, "structure": {"cell": {"a": 4.638, "b": 3.181, "c": 5.214, "beta": 91.02}, "sites": [["Pd", "1a", 0, 0, 0], ["Pd", "1a", 0.4884, 0, 0.6857], ["Pd", "1b", 0.4956, 0.5, 0.1824], ["Pt", "1b", 0.988, 0.5, 0.4987], ["B", "1a", 0.7527, 0, 0.3459], ["B", "1b", 0.2406, 0.5, 0.8383]], "relaxed_in": "r²SCAN", "starting_structure": "a calculated one from the Open Quantum Materials Database"}, "ground_state": {"method": "r²SCAN", "program": "dft", "energy_above_hull_meV_per_atom": 0, "magnetic_order": "none"}, "notes_on_the_results": {"notes": ["The plasma frequency is 6.67 eV normal to the ab plane, 5.75 along a and 4.14 along b, with a root mean square of 5.62. On their own k-mesh, these sums have 0.27 states per eV and atom at the Fermi level.", "The resistivity times λ is 8.30 × 10⁻¹⁶ Ω m² along c, 13.7 normal to the bc plane and 22.4 along b, with a harmonic mean of 12.6."]}, "run_times": {"this_property": ["r²SCAN single point with band energies (6 atoms, 560 k-points, bands at 275 k-points): 26 s on 4 vCPUs (AMD EPYC).", "r²SCAN single point with band energies, 2 runs (6 atoms, 560 k-points): 11 s (bands at 683 k-points) and 11 s (bands at 320 k-points) on 16 vCPUs (AMD EPYC).", "BoltzTraP2, band interpolation and Boltzmann transport, 2 runs (6 atoms, 2 bands): 8 s (275 irreducible k-points) and 9 s (683 irreducible k-points) on 4 vCPUs (Intel Xeon).", "Together these used 8.7 vCPU-minutes."]}}